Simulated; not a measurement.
{"formula": "BaY3F11", "space_group": "P-1", "property": "electric field gradients and quadrupole couplings", "method": {"name": "r²SCAN", "program": "dft", "known_error": "In our tests on 74 crystals, 83 quadrupole couplings of various elements lay typically 10% from the measured ones, and within 25% four times in five, though small ones can be far off."}, "notes": ["The gradients are for atoms at rest. Vzz is the tensor's principal value of largest size. A coupling is the size of eQVzz/h, for the isotope's tabulated quadrupole moment Q (Stone, IAEA, INDC(NDS)-0833, 2021). A site's number counts its element's sites in the structure's order.", "The remaining notes are on the crystal's structure and ground state.", "The gap of a halide in r²SCAN is typically 25 to 35% too narrow, by our tests."], "caution": "Some of these results are doubtful; see the notes after them.", "values": {"sites": {"Ba": {"Vzz_1e21_V_per_m2": 6.24, "asymmetry": 0.86, "Vzz_axis": "at 72° to its shortest bond (to F)", "isotope": "137Ba", "quadrupole_coupling_size_MHz": 35.6, "highest_NQR_line_MHz": 19.9}, "Y1": {"Vzz_1e21_V_per_m2": -6.49, "asymmetry": 0.62}, "Y2": {"Vzz_1e21_V_per_m2": 5.1, "asymmetry": 0.45}, "Y3": {"Vzz_1e21_V_per_m2": -3.06, "asymmetry": 0.39}, "F1": {"Vzz_1e21_V_per_m2": 2.97, "asymmetry": 0.62}, "F2": {"Vzz_1e21_V_per_m2": 4.4, "asymmetry": 0.53}, "F3": {"Vzz_1e21_V_per_m2": -4.49, "asymmetry": 0.46}, "F4": {"Vzz_1e21_V_per_m2": 4.42, "asymmetry": 0.88}, "F5": {"Vzz_1e21_V_per_m2": 5.01, "asymmetry": 0.66}, "F6": {"Vzz_1e21_V_per_m2": 3.45, "asymmetry": 0.86}, "F7": {"Vzz_1e21_V_per_m2": -3.91, "asymmetry": 0.92}, "F8": {"Vzz_1e21_V_per_m2": -3.51, "asymmetry": 0.35}, "F9": {"Vzz_1e21_V_per_m2": 4.53, "asymmetry": 0.67}, "F10": {"Vzz_1e21_V_per_m2": -4.37, "asymmetry": 0.66}, "F11": {"Vzz_1e21_V_per_m2": -3.59, "asymmetry": 0.61}}}, "structure": {"cell": {"a": 7.677, "b": 8.075, "c": 8.125, "alpha": 80.97, "beta": 64.31, "gamma": 63.5}, "sites": [["Ba", "2i", 0.1884, 0.2525, 0.3407], ["Y", "2i", 0.2273, 0.2475, 0.7979], ["Y", "2i", 0.2702, 0.7682, 0.7079], ["Y", "2i", 0.3117, 0.7439, 0.1514], ["F", "2i", 0.0517, 0.6219, 0.3026], ["F", "2i", 0.0637, 0.0354, 0.2435], ["F", "2i", 0.0697, 0.7931, 0.0206], ["F", "2i", 0.1287, 0.5569, 0.792], ["F", "2i", 0.2267, 0.7151, 0.4657], ["F", "2i", 0.2696, 0.0414, 0.6142], ["F", "2i", 0.3236, 0.316, 0.9948], ["F", "2i", 0.3515, 0.916, 0.8903], ["F", "2i", 0.3972, 0.3121, 0.5042], ["F", "2i", 0.4264, 0.8957, 0.2651], ["F", "2i", 0.4878, 0.5654, 0.8441]], "relaxed_in": "r²SCAN", "starting_structure": "a calculated one from the Materials Project"}, "ground_state": {"method": "r²SCAN", "program": "dft", "energy_above_hull_meV_per_atom": 48, "magnetic_order": "none"}, "notes_on_the_results": {"notes": ["Where the asymmetry is near 1, Vzz's sign and axis say little."]}, "run_times": {"this_property": ["r²SCAN single point with electric field gradients (30 atoms, 120 k-points): 22 s on 16 vCPUs (AMD EPYC)."]}}